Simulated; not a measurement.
{"formula": "Al2AsP", "space_group": "P-4m2", "property": "vacancy", "of": {"defect": "P vacancy", "charge": 0}, "method": {"name": "r²SCAN supercell, relaxed in a fixed cell", "program": "dft", "known_error": "In 25 pure metals the vacancy's energy was 0.3 eV from the measured one on average and up to 1.1 eV off, and five vacancies other than O's in compounds with a gap were 0.2 to 1.1 eV too low; no alloy or metallic compound was checked, and of magnetic compounds only two oxides, whose O vacancies were 0.3 and 0.9 eV too high."}, "notes": ["It is in a supercell of 64 atoms that repeats every 11.2 Å.", "In the compound the chemical potential of P is at most its element's, and wherever it is lower, the vacancy costs less by as much.", "Only the neutral defect was calculated, though in a crystal with a gap a charged one may cost less.", "The remaining notes are on the crystal's structure and ground state.", "The gap in r²SCAN is typically 20 to 30% too narrow, by our tests."], "structure": {"cell": {"a": 3.943, "c": 5.578}, "sites": [["Al", "2g", 0, 0.5, 0.2581], ["As", "1a", 0, 0, 0], ["P", "1c", 0.5, 0.5, 0.5]], "relaxed_in": "r²SCAN", "starting_structure": "a calculated one, made by putting other elements into a structure from the Materials Project or the Crystallography Open Database and relaxing it with the learned potential PET-OMat"}, "values": {"formation_energy_with_its_atom_put_in_its_element_eV": 4.86, "the_same_with_no_atom_moved_eV": 4.98, "element_as": "black P (space group Cmce; measured enthalpies usually start from red P or else from white P, which lies higher)", "change_of_net_moment_muB": 1.0}, "ground_state": {"method": "r²SCAN", "program": "dft", "energy_above_hull_meV_per_atom": 7, "magnetic_order": "none"}, "notes_on_the_results": {"notes": ["The energy with no atom moved is rough, since it adds the gain by relaxing as found on the relaxation's coarser k-points. In the unrelaxed cell, electrons or holes crowd the bands, for which our own rough estimate has taken 0.12 eV off. Without such corrections, relaxing gains 0.23 eV.", "Relaxing moves the nearest atoms: 4 Al by 0.19 Å inwards.", "The crystal's gap in r²SCAN is 1.59 eV, and the vacancy leaves 1.0 electrons in levels about 0.3 eV under the conduction band. Its empty levels lie down to about 0.1 eV under the conduction band. In so small a cell, the vacancy's energy can lie 0.5 eV from a lone one's.", "The final run's finer k-points raised the vacancy's energy by 0.08 eV, which is included. A learned potential (PET-OMat) gave DFT its first guess, and found no other low minimum by pushing the atoms around this vacancy."]}, "run_times": {"this_property": ["The learned potential PET-OMat, relaxations of a supercell with a vacancy (63 atoms, 1 defect position): 52 s on 16 vCPUs (AMD EPYC).", "r²SCAN relaxation in a fixed cell, 3 runs (4 k-points): from 14 s (64 atoms, 4 steps) to 30 s (63 atoms, spin-polarised, 5 steps) on 16 vCPUs (Intel Xeon), summing to 68 s.", "r²SCAN single point, 4 runs: from 7 s (4 atoms, 432 k-points) to 84 s (63 atoms, 4 k-points, spin-polarised) on 4 vCPUs (Intel Xeon), summing to 4.0 min.", "r²SCAN single point (63 atoms, 3×3×3 k-mesh, spin-polarised): 72 s on 16 vCPUs (Intel Xeon).", "r²SCAN single point (4 atoms, 64 k-points): 3 s on 4 vCPUs (Intel Xeon 6975P-C).", "Together these used 67 vCPU-minutes.", "Its runs, timed or not, include those on the perfect crystal, but not any shared ones behind its element's energy."]}}